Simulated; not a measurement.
{"formula": "K2Cu5(OH)4Cl8·2H2O", "space_group": "Pc", "property": "magnetic ground state among collinear orders", "method": {"name": "r²SCAN", "program": "dft", "known_error": "On insulators without a U in our tests, it told rightly whether a magnet has a net moment or is an antiferromagnet in 124 of 135, missed measured ordered moments by 0.4 μB on average, and gave an order to 9 of 22 that really have none. Its competing phases and elements may have used any of our builds. Put on one zero, their energies agreed within 0.13 meV per atom in nine of ten, but about one magnetic run in fifty ended in another state."}, "notes": ["The moments are spins alone, and a site's is that within a sphere whose radius is about 0.4 of its atom's shortest bond.", "A label such as Cu3 counts that element's sites, in the structure's order."], "caution": "Some of these results are doubtful; see the notes after them.", "values": {"magnetic_order": "ferrimagnetic", "kind_of_order_is_decided_in_this_method": true, "net_moment_μB_per_formula_unit": 1.0, "magnetisation_T": 0.026, "site_moments_μB": {"Cu3": 0.62, "Cu2": 0.65, "Cu4": -0.65, "Cu1": 0.62, "Cu5": -0.6, "O4": 0.03, "O6": 0.04, "Cl4": 0.06, "Cl5": -0.06, "Cl3": 0.07, "Cl6": 0.08, "Cl2": 0.09, "Cl7": -0.09, "Cl1": 0.07, "Cl8": -0.07}, "list_of_orders": [{"order": "spins opposed in all of the Cu–Cu pairs at 2.92 Å, none at 3.23 Å and all at 7.47 Å", "energy_meV_per_magnetic_atom": -14.4}, {"order": "spins opposed in all of the Cu–Cu pairs at 2.92 Å, none at 3.23 Å and none at 7.47 Å", "energy_meV_per_magnetic_atom": -14.3}, {"order": "spins opposed in half of the Cu–Cu pairs at 2.92 Å, half at 3.23 Å and all at 7.47 Å", "energy_meV_per_magnetic_atom": -14.0}, {"order": "spins opposed in none of the Cu–Cu pairs at 2.92 Å, all at 3.23 Å and all at 7.47 Å", "energy_meV_per_magnetic_atom": -13.7}, {"order": "the ground state's order (spins opposed in all of the Cu–Cu pairs at 2.92 Å, half at 3.23 Å and all at 7.47 Å)", "energy_meV_per_magnetic_atom": -13.5}, {"order": "parallel spins", "energy_meV_per_magnetic_atom": 0}]}, "structure": {"cell": {"a": 11.612, "b": 6.538, "c": 11.75, "beta": 91.72}, "sites": [["K", "2a", 0, 0.1396, 0], ["K", "2a", 0.1642, 0.3545, 0.6359], ["Cu", "2a", 0.3696, 0.242, 0.0128], ["Cu", "2a", 0.5723, 0.0946, 0.5548], ["Cu", "2a", 0.5834, 0.248, 0.8148], ["Cu", "2a", 0.6003, 0.4052, 0.0756], ["Cu", "2a", 0.8029, 0.2612, 0.6172], ["O", "2a", 0.0188, 0.3522, 0.2131], ["O", "2a", 0.1555, 0.1475, 0.4019], ["O", "2a", 0.4986, 0.3878, 0.9346], ["O", "2a", 0.5052, 0.1623, 0.1091], ["O", "2a", 0.6669, 0.3384, 0.5211], ["O", "2a", 0.673, 0.1164, 0.6961], ["H", "2a", 0.0465, 0.2484, 0.266], ["H", "2a", 0.1817, 0.2865, 0.3894], ["H", "2a", 0.2182, 0.0654, 0.3747], ["H", "2a", 0.4707, 0.4813, 0.4053], ["H", "2a", 0.483, 0.1497, 0.1881], ["H", "2a", 0.689, 0.3518, 0.4421], ["H", "2a", 0.7018, 0.014, 0.2253], ["H", "2a", 0.9448, 0.391, 0.2416], ["Cl", "2a", 0.2287, 0.3735, 0.9022], ["Cl", "2a", 0.2514, 0.1227, 0.142], ["Cl", "2a", 0.4466, 0.3482, 0.6817], ["Cl", "2a", 0.4564, 0.1096, 0.3946], ["Cl", "2a", 0.7152, 0.3879, 0.2353], ["Cl", "2a", 0.7221, 0.1509, 0.9483], ["Cl", "2a", 0.9215, 0.3756, 0.4863], ["Cl", "2a", 0.9394, 0.1296, 0.7293]], "relaxed_in": "r²SCAN", "starting_structure": "a measured one from the Crystallography Open Database"}, "ground_state": {"method": "r²SCAN", "program": "dft", "energy_above_hull_meV_per_atom": 0}, "notes_on_the_results": {"notes": ["By their coarse meshes of k-points, the list's energies can be several meV off.", "The crystal's relaxation began in space group P2_1/c with 58 atoms in the primitive cell, and didn't keep that symmetry.", "Spins are opposed in all of the Cu1–Cu4 pairs at 2.96 Å and in all of the Cu2–Cu5 pairs at 2.96 Å.", "This is the lowest state found from 80 collinear starts. The list's distances and energies, per Cu, are from rougher runs with fewer k-points, on the structure relaxed from parallel spins. With the two compared states relaxed and with the full k-points, this state lies 17.2 meV per Cu below parallel spins. The order that is lowest in the list ends 1.0 meV per Cu above this one. The list leaves out further states, from −13.7 up.", "Without a U, the gap in r²SCAN of a compound with moments on an open d shell can be several times too narrow."]}}